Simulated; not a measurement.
{"series": "A free film of TiO2, 6 layers of cations thick, with 4 in each, at its crystal's own lattice, doped with 1 × (1 Y for Ti and 1 interstitial H) in the cell", "what_changes": "the phase and its face", "about": "These values are gathered from the members' own records, and the series may have further members that aren't given here. A pair of members is compared in the methods that have both. The methods disagree on it if two put it in opposite orders, each by more than any stated margin, and it's otherwise too close to tell if one is within that margin. Signs are counted likewise. A percentage is null where the mean size is within the margin. Agreement between methods doesn't show that they're right.", "quantities": [{"quantity": "the segregation energy from the middle to the top layer, in eV for each atom of the first-named dopant", "methods_and_checks": ["Single points, in VASP unless another code is named, on r²SCAN+rVV10 structures that the learned potential PET-MAD searched, at 0 K with static nuclei. One-shot HSE06 is HSE06's energy and levels on r²SCAN+rVV10's orbitals, without self-consistency. Each member is in the lowest form that was found to keep its phase and its dopants' depth, and their sites in those needn't be alike. r²SCAN+rVV10's segregation energies, against 4 estimated from annealed surfaces (Y in ZrO2 and Al2O3, Ca in MgO and Mg in Al2O3): 143% off on average (our mark is 50%), and 3 are too large in size; 4 of 4 have the right sign. This missed our marks. Their trends across dopants, and the solution energies, are unchecked. A search with twice the effort, from another seed, found a lower form, by over 0.05 eV a cell, in 3 of 35 of the dopants' depths that keep their phase. The largest gain was 1.05 eV a cell, or 70% of their mean solution energy."], "members": [{"member": "anatase (I4₁/amd), (101)", "r²SCAN+rVV10": -0.759, "r²SCAN": -0.712, "PBEsol": -0.61, "LDA": -0.708, "one-shot HSE06": -0.712}, {"member": "rutile (P4₂/mnm), (110)", "r²SCAN+rVV10": -0.681, "r²SCAN": -0.598, "PBEsol": -0.523, "LDA": -0.668, "one-shot HSE06": -0.566}], "agreement": {"margin": 0.03, "all methods": {"on_each_member's_sign": {"agree": 2, "disagree": 0}, "on_each_pair's_order": {"agree": 1, "disagree": 0}}, "r²SCAN against r²SCAN+rVV10": {"on_each_member's_sign": {"agree": 2, "disagree": 0}, "on_each_pair's_order": {"agree": 1, "disagree": 0}, "mean_difference": 0.065, "mean_absolute_difference_as_percent_of_the_mean_size": 9.0, "mean_absolute_difference_in_changes_between_members_as_percent_of_their_mean_size": 46.2}, "PBEsol against r²SCAN+rVV10": {"on_each_member's_sign": {"agree": 2, "disagree": 0}, "on_each_pair's_order": {"agree": 1, "disagree": 0}, "mean_difference": 0.154, "mean_absolute_difference_as_percent_of_the_mean_size": 21.3, "mean_absolute_difference_in_changes_between_members_as_percent_of_their_mean_size": 11.5}, "LDA against r²SCAN+rVV10": {"on_each_member's_sign": {"agree": 2, "disagree": 0}, "on_each_pair's_order": {"agree": 1, "disagree": 0}, "mean_difference": 0.032, "mean_absolute_difference_as_percent_of_the_mean_size": 4.4, "mean_absolute_difference_in_changes_between_members_as_percent_of_their_mean_size": 48.7}, "one-shot HSE06 against r²SCAN+rVV10": {"on_each_member's_sign": {"agree": 2, "disagree": 0}, "on_each_pair's_order": {"agree": 1, "disagree": 0}, "mean_difference": 0.081, "mean_absolute_difference_as_percent_of_the_mean_size": 11.3, "mean_absolute_difference_in_changes_between_members_as_percent_of_their_mean_size": 87.2}}}, {"quantity": "the segregation energy from the middle to the second layer, in eV for each atom of the first-named dopant", "methods_and_checks": ["Single points, in VASP unless another code is named, on r²SCAN+rVV10 structures that the learned potential PET-MAD searched, at 0 K with static nuclei. One-shot HSE06 is HSE06's energy and levels on r²SCAN+rVV10's orbitals, without self-consistency. Each member is in the lowest form that was found to keep its phase and its dopants' depth, and their sites in those needn't be alike. r²SCAN+rVV10's segregation energies, against 4 estimated from annealed surfaces (Y in ZrO2 and Al2O3, Ca in MgO and Mg in Al2O3): 143% off on average (our mark is 50%), and 3 are too large in size; 4 of 4 have the right sign. This missed our marks. Their trends across dopants, and the solution energies, are unchecked. A search with twice the effort, from another seed, found a lower form, by over 0.05 eV a cell, in 3 of 35 of the dopants' depths that keep their phase. The largest gain was 1.05 eV a cell, or 70% of their mean solution energy."], "members": [{"member": "anatase (I4₁/amd), (101)", "r²SCAN+rVV10": -0.101, "r²SCAN": -0.094, "PBEsol": -0.08, "LDA": -0.082, "one-shot HSE06": -0.094}, {"member": "rutile (P4₂/mnm), (110)", "r²SCAN+rVV10": -0.164, "r²SCAN": -0.198, "PBEsol": -0.166, "LDA": -0.062, "one-shot HSE06": -0.192}], "agreement": {"margin": 0.03, "all methods": {"on_each_member's_sign": {"agree": 2, "disagree": 0}, "on_each_pair's_order": {"agree": 0, "disagree": 0, "too_close_to_tell": 1}}, "r²SCAN against r²SCAN+rVV10": {"on_each_member's_sign": {"agree": 2, "disagree": 0}, "on_each_pair's_order": {"agree": 1, "disagree": 0}, "mean_difference": -0.0135, "mean_absolute_difference_as_percent_of_the_mean_size": 15.5, "mean_absolute_difference_in_changes_between_members_as_percent_of_their_mean_size": 65.1}, "PBEsol against r²SCAN+rVV10": {"on_each_member's_sign": {"agree": 2, "disagree": 0}, "on_each_pair's_order": {"agree": 1, "disagree": 0}, "mean_difference": 0.0095, "mean_absolute_difference_as_percent_of_the_mean_size": 8.7, "mean_absolute_difference_in_changes_between_members_as_percent_of_their_mean_size": 36.5}, "LDA against r²SCAN+rVV10": {"on_each_member's_sign": {"agree": 2, "disagree": 0}, "on_each_pair's_order": {"agree": 0, "disagree": 0, "too_close_to_tell": 1}, "mean_difference": 0.0605, "mean_absolute_difference_as_percent_of_the_mean_size": 45.7, "mean_absolute_difference_in_changes_between_members_as_percent_of_their_mean_size": 131.7}, "one-shot HSE06 against r²SCAN+rVV10": {"on_each_member's_sign": {"agree": 2, "disagree": 0}, "on_each_pair's_order": {"agree": 1, "disagree": 0}, "mean_difference": -0.0105, "mean_absolute_difference_as_percent_of_the_mean_size": 13.2, "mean_absolute_difference_in_changes_between_members_as_percent_of_their_mean_size": 55.6}}}, {"quantity": "the segregation energy from the second to the top layer, in eV for each atom of the first-named dopant", "methods_and_checks": ["Single points, in VASP unless another code is named, on r²SCAN+rVV10 structures that the learned potential PET-MAD searched, at 0 K with static nuclei. One-shot HSE06 is HSE06's energy and levels on r²SCAN+rVV10's orbitals, without self-consistency. Each member is in the lowest form that was found to keep its phase and its dopants' depth, and their sites in those needn't be alike. r²SCAN+rVV10's segregation energies, against 4 estimated from annealed surfaces (Y in ZrO2 and Al2O3, Ca in MgO and Mg in Al2O3): 143% off on average (our mark is 50%), and 3 are too large in size; 4 of 4 have the right sign. This missed our marks. Their trends across dopants, and the solution energies, are unchecked. A search with twice the effort, from another seed, found a lower form, by over 0.05 eV a cell, in 3 of 35 of the dopants' depths that keep their phase. The largest gain was 1.05 eV a cell, or 70% of their mean solution energy."], "members": [{"member": "anatase (I4₁/amd), (101)", "r²SCAN+rVV10": -0.657, "r²SCAN": -0.617, "PBEsol": -0.53, "LDA": -0.625, "one-shot HSE06": -0.618}, {"member": "rutile (P4₂/mnm), (110)", "r²SCAN+rVV10": -0.517, "r²SCAN": -0.401, "PBEsol": -0.357, "LDA": -0.606, "one-shot HSE06": -0.374}], "agreement": {"margin": 0.03, "all methods": {"on_each_member's_sign": {"agree": 2, "disagree": 0}, "on_each_pair's_order": {"agree": 0, "disagree": 0, "too_close_to_tell": 1}}, "r²SCAN against r²SCAN+rVV10": {"on_each_member's_sign": {"agree": 2, "disagree": 0}, "on_each_pair's_order": {"agree": 1, "disagree": 0}, "mean_difference": 0.078, "mean_absolute_difference_as_percent_of_the_mean_size": 13.3, "mean_absolute_difference_in_changes_between_members_as_percent_of_their_mean_size": 54.3}, "PBEsol against r²SCAN+rVV10": {"on_each_member's_sign": {"agree": 2, "disagree": 0}, "on_each_pair's_order": {"agree": 1, "disagree": 0}, "mean_difference": 0.144, "mean_absolute_difference_as_percent_of_the_mean_size": 24.4, "mean_absolute_difference_in_changes_between_members_as_percent_of_their_mean_size": 23.6}, "LDA against r²SCAN+rVV10": {"on_each_member's_sign": {"agree": 2, "disagree": 0}, "on_each_pair's_order": {"agree": 0, "disagree": 0, "too_close_to_tell": 1}, "mean_difference": -0.0285, "mean_absolute_difference_as_percent_of_the_mean_size": 10.3, "mean_absolute_difference_in_changes_between_members_as_percent_of_their_mean_size": 86.4}, "one-shot HSE06 against r²SCAN+rVV10": {"on_each_member's_sign": {"agree": 2, "disagree": 0}, "on_each_pair's_order": {"agree": 1, "disagree": 0}, "mean_difference": 0.091, "mean_absolute_difference_as_percent_of_the_mean_size": 15.5, "mean_absolute_difference_in_changes_between_members_as_percent_of_their_mean_size": 74.3}}}, {"quantity": "the solution energy in the middle, against the dopants' and the host's own compounds and free H2O at 0 K, in eV for each atom of the first-named dopant", "methods_and_checks": ["Single points, in VASP unless another code is named, on r²SCAN+rVV10 structures that the learned potential PET-MAD searched, at 0 K with static nuclei. One-shot HSE06 is HSE06's energy and levels on r²SCAN+rVV10's orbitals, without self-consistency. Each member is in the lowest form that was found to keep its phase and its dopants' depth, and their sites in those needn't be alike. r²SCAN+rVV10's segregation energies, against 4 estimated from annealed surfaces (Y in ZrO2 and Al2O3, Ca in MgO and Mg in Al2O3): 143% off on average (our mark is 50%), and 3 are too large in size; 4 of 4 have the right sign. This missed our marks. Their trends across dopants, and the solution energies, are unchecked. A search with twice the effort, from another seed, found a lower form, by over 0.05 eV a cell, in 3 of 35 of the dopants' depths that keep their phase. The largest gain was 1.05 eV a cell, or 70% of their mean solution energy."], "members": [{"member": "anatase (I4₁/amd), (101)", "r²SCAN+rVV10": 0.583, "r²SCAN": 0.648, "PBEsol": 0.581, "LDA": 0.379, "one-shot HSE06": 0.71}, {"member": "rutile (P4₂/mnm), (110)", "r²SCAN+rVV10": 0.763, "r²SCAN": 0.824, "PBEsol": 0.664, "LDA": 0.37, "one-shot HSE06": 0.834}], "agreement": {"margin": 0.03, "all methods": {"on_each_member's_sign": {"agree": 2, "disagree": 0}, "on_each_pair's_order": {"agree": 0, "disagree": 0, "too_close_to_tell": 1}}, "r²SCAN against r²SCAN+rVV10": {"on_each_member's_sign": {"agree": 2, "disagree": 0}, "on_each_pair's_order": {"agree": 1, "disagree": 0}, "mean_difference": 0.063, "mean_absolute_difference_as_percent_of_the_mean_size": 9.4, "mean_absolute_difference_in_changes_between_members_as_percent_of_their_mean_size": 2.2}, "PBEsol against r²SCAN+rVV10": {"on_each_member's_sign": {"agree": 2, "disagree": 0}, "on_each_pair's_order": {"agree": 1, "disagree": 0}, "mean_difference": -0.0505, "mean_absolute_difference_as_percent_of_the_mean_size": 7.5, "mean_absolute_difference_in_changes_between_members_as_percent_of_their_mean_size": 53.9}, "LDA against r²SCAN+rVV10": {"on_each_member's_sign": {"agree": 2, "disagree": 0}, "on_each_pair's_order": {"agree": 0, "disagree": 0, "too_close_to_tell": 1}, "mean_difference": -0.298, "mean_absolute_difference_as_percent_of_the_mean_size": 44.4, "mean_absolute_difference_in_changes_between_members_as_percent_of_their_mean_size": 105.0}, "one-shot HSE06 against r²SCAN+rVV10": {"on_each_member's_sign": {"agree": 2, "disagree": 0}, "on_each_pair's_order": {"agree": 1, "disagree": 0}, "mean_difference": 0.099, "mean_absolute_difference_as_percent_of_the_mean_size": 14.7, "mean_absolute_difference_in_changes_between_members_as_percent_of_their_mean_size": 31.1}}}, {"quantity": "the solution energy in the top layer, against the dopants' and the host's own compounds and free H2O at 0 K, in eV for each atom of the first-named dopant", "methods_and_checks": ["Single points, in VASP unless another code is named, on r²SCAN+rVV10 structures that the learned potential PET-MAD searched, at 0 K with static nuclei. One-shot HSE06 is HSE06's energy and levels on r²SCAN+rVV10's orbitals, without self-consistency. Each member is in the lowest form that was found to keep its phase and its dopants' depth, and their sites in those needn't be alike. r²SCAN+rVV10's segregation energies, against 4 estimated from annealed surfaces (Y in ZrO2 and Al2O3, Ca in MgO and Mg in Al2O3): 143% off on average (our mark is 50%), and 3 are too large in size; 4 of 4 have the right sign. This missed our marks. Their trends across dopants, and the solution energies, are unchecked. A search with twice the effort, from another seed, found a lower form, by over 0.05 eV a cell, in 3 of 35 of the dopants' depths that keep their phase. The largest gain was 1.05 eV a cell, or 70% of their mean solution energy."], "members": [{"member": "anatase (I4₁/amd), (101)", "r²SCAN+rVV10": -0.175, "r²SCAN": -0.063, "PBEsol": -0.029, "LDA": -0.329, "one-shot HSE06": -0.002}, {"member": "rutile (P4₂/mnm), (110)", "r²SCAN+rVV10": 0.082, "r²SCAN": 0.225, "PBEsol": 0.141, "LDA": -0.298, "one-shot HSE06": 0.268}], "agreement": {"margin": 0.03, "all methods": {"on_each_member's_sign": {"agree": 0, "disagree": 1, "too_close_to_tell": 1}, "on_each_pair's_order": {"agree": 1, "disagree": 0}}, "r²SCAN against r²SCAN+rVV10": {"on_each_member's_sign": {"agree": 2, "disagree": 0}, "on_each_pair's_order": {"agree": 1, "disagree": 0}, "mean_difference": 0.128, "mean_absolute_difference_as_percent_of_the_mean_size": 99.2, "mean_absolute_difference_in_changes_between_members_as_percent_of_their_mean_size": 12.1}, "PBEsol against r²SCAN+rVV10": {"on_each_member's_sign": {"agree": 1, "disagree": 0, "too_close_to_tell": 1}, "on_each_pair's_order": {"agree": 1, "disagree": 0}, "mean_difference": 0.102, "mean_absolute_difference_as_percent_of_the_mean_size": 79.8, "mean_absolute_difference_in_changes_between_members_as_percent_of_their_mean_size": 33.9}, "LDA against r²SCAN+rVV10": {"on_each_member's_sign": {"agree": 1, "disagree": 1}, "on_each_pair's_order": {"agree": 1, "disagree": 0}, "mean_difference": -0.267, "mean_absolute_difference_as_percent_of_the_mean_size": 207.8, "mean_absolute_difference_in_changes_between_members_as_percent_of_their_mean_size": 87.9}, "one-shot HSE06 against r²SCAN+rVV10": {"on_each_member's_sign": {"agree": 1, "disagree": 0, "too_close_to_tell": 1}, "on_each_pair's_order": {"agree": 1, "disagree": 0}, "mean_difference": 0.179, "mean_absolute_difference_as_percent_of_the_mean_size": 139.7, "mean_absolute_difference_in_changes_between_members_as_percent_of_their_mean_size": 5.1}}}, {"quantity": "the change in the top's vacuum level over the bottom's, with the dopants in the top layer, in eV", "methods_and_checks": ["Single points, in VASP unless another code is named, on r²SCAN+rVV10 structures that the learned potential PET-MAD searched, at 0 K with static nuclei. One-shot HSE06 is HSE06's energy and levels on r²SCAN+rVV10's orbitals, without self-consistency. Each member is in the lowest form that was found to keep its phase and its dopants' depth, and their sites in those needn't be alike. It hasn't been checked against measurements. A search with twice the effort, from another seed, found a lower form, by over 0.05 eV a cell, in 3 of 35 of the dopants' depths that keep their phase. The largest gain was 1.05 eV a cell, or 70% of their mean solution energy. A doped film often has several nearly tied forms, and which is lowest can change the vacuum's step by 1 eV, or as much as its whole size."], "members": [{"member": "anatase (I4₁/amd), (101)", "r²SCAN+rVV10": -1.49, "r²SCAN": -1.49, "PBEsol": -1.45, "LDA": -1.46}, {"member": "rutile (P4₂/mnm), (110)", "r²SCAN+rVV10": -1.24, "r²SCAN": -1.24, "PBEsol": -1.2, "LDA": -1.21}], "agreement": {"margin": 0.05, "all methods": {"on_each_member's_sign": {"agree": 2, "disagree": 0}, "on_each_pair's_order": {"agree": 1, "disagree": 0}}, "r²SCAN against r²SCAN+rVV10": {"on_each_member's_sign": {"agree": 2, "disagree": 0}, "on_each_pair's_order": {"agree": 1, "disagree": 0}, "mean_difference": 0.0, "mean_absolute_difference_as_percent_of_the_mean_size": 0.0, "mean_absolute_difference_in_changes_between_members_as_percent_of_their_mean_size": 0.0}, "PBEsol against r²SCAN+rVV10": {"on_each_member's_sign": {"agree": 2, "disagree": 0}, "on_each_pair's_order": {"agree": 1, "disagree": 0}, "mean_difference": 0.04, "mean_absolute_difference_as_percent_of_the_mean_size": 2.9, "mean_absolute_difference_in_changes_between_members_as_percent_of_their_mean_size": 0.0}, "LDA against r²SCAN+rVV10": {"on_each_member's_sign": {"agree": 2, "disagree": 0}, "on_each_pair's_order": {"agree": 1, "disagree": 0}, "mean_difference": 0.03, "mean_absolute_difference_as_percent_of_the_mean_size": 2.2, "mean_absolute_difference_in_changes_between_members_as_percent_of_their_mean_size": 0.0}}}]}